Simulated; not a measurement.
{"formula": "Zr2Cu2Zn", "space_group": "P4/mbm", "property": "Bader charges", "method": {"name": "r²SCAN, with Bader's analysis of the density", "program": "our DFT code", "known_error": "In our tests on over 100 crystals, our DFT code's and VASP's mean charges of an element differed by 0.01 e in the median, and by about 0.3 e at most, in perchlorates, where our DFT code's match a calculation with all the electrons."}, "notes": ["A Bader charge is not an oxidation state: in a salt it's usually smaller, and in an alloy it also counts how the atoms share the space.", "Our own script averages the atoms' charges, and gives any maximum of the density on a bond between two like atoms of a non-metal or metalloid to those atoms.", "Electrons between the atoms, as in an electride, count as an atom's unless the density has a maximum there."], "structure": {"cell": {"a": 6.895, "c": 3.554}, "sites": [["Zr", "4g", 0.1717, 0.6717, 0], ["Cu", "4h", 0.3732, 0.8732, 0.5], ["Zn", "2b", 0, 0, 0.5]], "relaxed_in": "r²SCAN", "starting_structure": "a calculated one from the Alexandria database"}, "values": {"mean_charges_e": {"Zr": 1.51, "Cu": -1.25, "Zn": -0.52}, "mean_basin_volumes_Å3": {"Zr": 15.0, "Cu": 17.8, "Zn": 18.8}}, "ground_state": {"method": "r²SCAN", "program": "our DFT code", "energy_above_hull_meV_per_atom": 51, "magnetic_order": "none"}, "run_times": {"this_property": ["Our DFT code, r²SCAN single point with Bader charges (10 atoms, 504 k-points): 34 s on 4 vCPUs (AMD EPYC)."]}}